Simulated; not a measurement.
{"formula": "C5H8S2", "space_group": "P2_1/c", "property": "electric field gradients and quadrupole couplings", "method": {"name": "r²SCAN+rVV10", "program": "dft", "known_error": "In our tests on 74 crystals, 83 quadrupole couplings of various elements lay typically 10% from the measured ones, and within 25% four times in five, though small ones can be far off."}, "notes": ["The gradients are for atoms at rest. Vzz is the tensor's principal value of largest size. A coupling is the size of eQVzz/h, for the isotope's tabulated quadrupole moment Q (Stone, IAEA, INDC(NDS)-0833, 2021). A site's number counts its element's sites in the structure's order.", "Our tests had no ²H. Where water or a CH₃, NH₃ or NH₄ group turns, a measured coupling is an average, and can be far smaller.", "The remaining notes are on the crystal's structure and ground state.", "In a crystal of molecules, the gap in r²SCAN+rVV10 was typically 35 to 45% narrower than by G₀W₀ in our tests."], "values": {"sites": {"C1": {"Vzz_1e21_V_per_m2": 0.174, "asymmetry": 0.13}, "C2": {"Vzz_1e21_V_per_m2": 2.72, "asymmetry": 0.3}, "C3": {"Vzz_1e21_V_per_m2": 2.55, "asymmetry": 0.3}, "C4": {"Vzz_1e21_V_per_m2": 2.54, "asymmetry": 0.39}, "C5": {"Vzz_1e21_V_per_m2": 2.59, "asymmetry": 0.37}, "H1": {"Vzz_1e21_V_per_m2": 2.7, "asymmetry": 0.01, "isotope": "2H", "quadrupole_coupling_size_MHz": 0.187, "highest_NQR_line_MHz": 0.14}, "H2": {"Vzz_1e21_V_per_m2": 2.78, "asymmetry": 0.0, "isotope": "2H", "quadrupole_coupling_size_MHz": 0.192, "highest_NQR_line_MHz": 0.144}, "H3": {"Vzz_1e21_V_per_m2": 2.74, "asymmetry": 0.02, "isotope": "2H", "quadrupole_coupling_size_MHz": 0.19, "highest_NQR_line_MHz": 0.143}, "H4": {"Vzz_1e21_V_per_m2": 2.77, "asymmetry": 0.01, "isotope": "2H", "quadrupole_coupling_size_MHz": 0.192, "highest_NQR_line_MHz": 0.144}, "H5": {"Vzz_1e21_V_per_m2": 2.77, "asymmetry": 0.03, "isotope": "2H", "quadrupole_coupling_size_MHz": 0.192, "highest_NQR_line_MHz": 0.145}, "H6": {"Vzz_1e21_V_per_m2": 2.75, "asymmetry": 0.01, "isotope": "2H", "quadrupole_coupling_size_MHz": 0.19, "highest_NQR_line_MHz": 0.143}, "H7": {"Vzz_1e21_V_per_m2": 2.74, "asymmetry": 0.01, "isotope": "2H", "quadrupole_coupling_size_MHz": 0.189, "highest_NQR_line_MHz": 0.142}, "H8": {"Vzz_1e21_V_per_m2": 2.74, "asymmetry": 0.01, "isotope": "2H", "quadrupole_coupling_size_MHz": 0.189, "highest_NQR_line_MHz": 0.142}, "S1": {"Vzz_1e21_V_per_m2": -26.1, "asymmetry": 0.52, "Vzz_axis": "at 88° to its shortest bond (to C)", "isotope": "33S", "quadrupole_coupling_size_MHz": 43.8, "highest_NQR_line_MHz": 22.9}, "S2": {"Vzz_1e21_V_per_m2": -26.9, "asymmetry": 0.53, "Vzz_axis": "at 89° to its shortest bond (to C)", "isotope": "33S", "quadrupole_coupling_size_MHz": 45.1, "highest_NQR_line_MHz": 23.6}}}, "structure": {"cell": {"a": 5.697, "b": 18.897, "c": 5.673, "beta": 108.62}, "sites": [["C", "4e", 0.0239, 0.1185, 0.2161], ["C", "4e", 0.036, 0.6511, 0.5438], ["C", "4e", 0.1505, 0.046, 0.2756], ["C", "4e", 0.2141, 0.1595, 0.4266], ["C", "4e", 0.2403, 0.6254, 0.2711], ["H", "4e", 0.0291, 0.0017, 0.2806], ["H", "4e", 0.1054, 0.1851, 0.9243], ["H", "4e", 0.0986, 0.612, 0.6924], ["H", "4e", 0.1376, 0.1944, 0.5365], ["H", "4e", 0.2595, 0.6394, 0.092], ["H", "4e", 0.2629, 0.0328, 0.1576], ["H", "4e", 0.3551, 0.5793, 0.3497], ["H", "4e", 0.351, 0.1882, 0.3658], ["S", "4e", 0.3039, 0.6975, 0.502], ["S", "4e", 0.3445, 0.0769, 0.5847]], "relaxed_in": "r²SCAN+rVV10", "starting_structure": "a measured one from the Crystallography Open Database"}, "ground_state": {"method": "r²SCAN+rVV10", "program": "dft", "energy_above_hull_meV_per_atom": 181, "magnetic_order": "none"}, "notes_on_the_results": {"notes": ["By Löwdin's projections, S1's p orbital along the axis of Vzz holds 1.89 electrons, and the two across it 1.15 each on average; S2's p orbital along the axis of Vzz holds 1.91 electrons, and the two across it 1.15 each on average. These counts move charge from anions to cations, so they compare only between sites with like neighbours, and to about 0.03 electron. In our tests such counts followed large changes of a gradient, but not always those of about 10%.", "The remaining notes are on the crystal's structure and ground state.", "Its volume ends 5% smaller than in the measured structure from which it began. The calculation leaves out thermal and zero-point expansion."]}, "run_times": {"this_property": ["r²SCAN+rVV10 single point with electric field gradients (60 atoms, 84 k-points): 19 s on 16 vCPUs (AMD EPYC).", "r²SCAN+rVV10 single point (60 atoms, 84 k-points): 29 s on 16 vCPUs (AMD EPYC).", "Together these used 13 vCPU-minutes."]}}